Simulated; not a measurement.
{"material": "amorphous Ge₁₃Se₈₇", "family": "infrared chalcogenide glasses", "design": {"base": "Se", "second": "Ge", "second_percent": 13, "third": null, "third_percent": 0, "fourth": null, "fourth_percent": 0}, "nominal_atomic_percent": {"Ge": 13.0, "Se": 87.0}, "method": "One cell of this glass, which learned potentials quenched from the melt and DFT then relaxed. One cell's values scatter about the glass's. The melts were cooled under a load, which was chosen to bring six trial glasses near their measured densities. So fast a quench leaves more disorder than a real glass has, and the composition may really crystallise or unmix. VASP then calculated the cells in r²SCAN+rVV10 at one k-point, without spin. A cell counts as relaxed if no force is over 0.15 eV/Å. A learned potential proposes how the ions follow a strain or a field, and directions in which it slides are pinned. That can leave one cell's modulus a fifth too high. The moduli are Voigt's averages, an upper bound. Neighbours are counted within 0.4 Å of the sum of their covalent radii but not across four-membered rings, and their means are over the atoms. The mean bond length averages each kind of bond's median. The formation energy is from the elements' crystals and molecules, whose runs had their own cutoff and k-meshes, with no correction. The electrons' responses are plain r²SCAN's. The spectrum is of independent electrons on a finer mesh, with the empty bands raised by HSE06's shift. Tauc's line is fitted where α is 100,000 to 400,000 per cm. The index is at 1550 nm, from that spectrum alone. The index leaves out the defects' absorption, below the Tauc gap or under 0.25 eV in r²SCAN. A nearly gapless cell's index can be a fifth from the others'.", "check_against_measurements": {"summary": "Against measurements on chalcogenide films and glasses, this method's mean error, and its root-mean-square error in a change, were: density 3% low and 4% (32 cases, and 1 with no value); Young's modulus 14% low and 20% (32 cases); index 7% high and 11% (18 cases); dielectric constant κ 4% high and 24% (8 cases, and 2 with no value); Tauc gap 22% low and 29% (27 cases). Over amorphous materials of all sorts, they were 1% high and 2% for 50 bond lengths, and 1% high and 13% for 53 coordination numbers. Between like materials the Tauc gap did no better than predicting no change. There were too few cases to judge dielectric constant κ. No formation energy or thermal conductivity was compared.", "properties": {"density": {"bar": "met", "least_change_taken_as_resolved": "10%"}, "Young's modulus": {"bar": "missed, with an error in a change of 20%, against a bar of 13% and 44% for predicting no change", "least_change_taken_as_resolved": "22%"}, "refractive index": {"bar": "missed, with an error in a change of 11%, against a bar of 3.5% and 22% for predicting no change", "least_change_taken_as_resolved": "13%"}, "mean bond length": {"bar": "missed, with an error in a change of 2.7% among films, against a bar of 2% and 22% for predicting no change", "least_change_taken_as_resolved": "4%"}, "mean coordination number": {"bar": "missed, with an error in a change of 13% (15% among films), against a bar of 10% and 69% for predicting no change", "least_change_taken_as_resolved": "17%"}}, "failed": {"Tauc gap, between like materials": "an error in a change of 29%, against a bar of 9% and 24% for predicting no change"}}, "atoms_in_the_cell": {"Ge": 13, "Se": 87}, "density_g_per_cm3": 4.112, "youngs_modulus_gpa": 10.094, "mean_coordination": 2.26, "mean_bond_length_angstrom": 2.372, "formation_energy_ev_per_atom": -0.026, "static_dielectric_constant": 7.433, "refractive_index": 2.479, "tauc_gap_ev": 1.677, "bulk_modulus_gpa": 9.817, "shear_modulus_gpa": 3.799, "electronic_dielectric_constant": 6.095, "hse06_gap_between_levels_at_gamma_ev": 1.888, "failures": [], "structure_from_the_learned_potential": {"cubic_cell_side_angstrom": 14.595, "positions_angstrom": {"Ge": [[2.677, 5.466, 5.977], [4.487, 8.428, 0.946], [4.07, 5.253, 8.959], [14.481, 0.102, 11.324], [10.958, 3.224, 2.494], [2.082, 2.509, 3.241], [6.444, 4.075, 11.211], [8.931, 1.257, 4.531], [1.905, 13.244, 9.001], [1.103, 14.034, 4.263], [6.909, 1.249, 13.085], [7.71, 12.807, 6.044], [4.088, 12.71, 6.437]], "Se": [[2.577, 11.367, 7.722], [8.728, 2.59, 6.505], [5.891, 13.697, 1.114], [1.292, 9.858, 12.184], [3.33, 13.219, 4.257], [0.228, 3.021, 14.037], [14.231, 7.182, 10.089], [14.042, 12.668, 5.259], [10.18, 14.448, 7.923], [4.139, 10.762, 10.78], [13.168, 11.957, 13.565], [10.706, 10.052, 11.435], [7.402, 5.481, 9.578], [8.681, 2.585, 2.593], [6.067, 4.655, 7.809], [10.51, 4.605, 11.441], [4.099, 4.513, 11.181], [12.666, 7.355, 6.751], [8.085, 8.724, 1.654], [7.839, 14.022, 8.115], [11.298, 14.227, 2.466], [7.653, 10.263, 9.577], [9.79, 7.815, 4.653], [14.279, 14.039, 13.592], [2.267, 0.514, 7.569], [9.524, 4.603, 5.532], [1.537, 4.728, 2.585], [1.98, 1.183, 11.188], [4.589, 0.11, 7.631], [7.197, 14.271, 4.255], [11.435, 4.485, 0.546], [3.676, 7.587, 8.856], [2.253, 4.193, 7.908], [9.565, 12.235, 14.116], [9.536, 7.792, 8.476], [4.728, 10.48, 2.148], [13.94, 4.412, 12.405], [3.562, 7.652, 6.489], [0.106, 10.336, 14.206], [14.222, 13.05, 9.609], [11.14, 8.256, 12.853], [9.119, 1.221, 13.974], [12.619, 1.528, 10.94], [5.875, 2.989, 14.343], [10.581, 4.49, 9.091], [10.899, 6.702, 0.947], [11.488, 9.039, 7.911], [11.473, 9.071, 3.584], [5.252, 6.432, 1.985], [7.689, 8.831, 7.589], [4.592, 4.65, 4.81], [2.179, 7.922, 1.358], [0.457, 1.664, 4.743], [7.208, 4.678, 13.371], [14.209, 9.487, 10.621], [12.428, 1.534, 1.667], [0.875, 13.819, 1.887], [4.196, 2.394, 4.376], [11.614, 4.174, 4.632], [2.025, 6.249, 13.381], [5.969, 11.794, 9.638], [8.725, 10.83, 12.468], [3.049, 13.65, 11.057], [2.475, 8.829, 3.623], [13.049, 1.886, 8.643], [6.678, 11.509, 1.229], [9.735, 11.565, 5.751], [5.064, 10.728, 12.931], [7.591, 6.463, 1.599], [9.553, 6.636, 12.137], [12.677, 7.5, 2.348], [14.306, 6.416, 13.62], [2.405, 4.031, 14.334], [14.068, 11.181, 3.432], [11.068, 0.195, 4.709], [0.662, 5.365, 4.733], [0.146, 7.524, 7.826], [12.851, 4.22, 8.526], [6.829, 1.772, 10.77], [5.404, 14.03, 13.423], [0.277, 9.108, 4.261], [10.114, 14.12, 12.769], [5.916, 11.273, 5.916], [5.317, 8.407, 13.328], [10.848, 12.208, 7.741], [7.976, 9.113, 3.968], [2.327, 1.017, 1.383]]}}, "structure_relaxed_by_dft": {"cubic_cell_side_angstrom": 14.668, "positions_angstrom": {"Ge": [[2.623, 5.553, 6.073], [4.367, 8.557, 0.908], [4.265, 5.305, 8.966], [14.579, 0.246, 11.352], [10.938, 3.17, 2.509], [1.981, 2.577, 3.289], [6.625, 3.821, 11.126], [9.038, 1.166, 4.673], [1.99, 13.421, 9.083], [1.138, 14.135, 4.402], [6.829, 1.21, 13.338], [7.768, 12.801, 6.208], [4.152, 12.787, 6.5]], "Se": [[2.65, 11.495, 7.861], [8.886, 2.572, 6.609], [5.882, 13.713, 1.341], [1.195, 9.977, 12.195], [3.363, 13.275, 4.331], [0.311, 2.985, 14.148], [13.917, 7.456, 10.076], [14.238, 12.822, 5.607], [10.266, 14.417, 8.027], [4.139, 11.01, 10.872], [13.092, 12.241, 13.405], [10.782, 10.218, 11.427], [7.741, 4.869, 9.338], [8.696, 2.451, 2.708], [6.103, 4.528, 7.657], [10.846, 4.834, 11.105], [4.35, 4.539, 11.193], [12.65, 8.185, 6.59], [8.108, 8.638, 1.665], [7.924, 14.065, 8.255], [11.455, 14.255, 2.603], [7.573, 10.094, 9.652], [9.899, 7.891, 4.743], [14.348, 14.22, 13.613], [2.388, 0.591, 7.615], [9.534, 4.568, 5.5], [1.383, 4.828, 2.731], [1.998, 1.355, 11.199], [4.697, 0.146, 7.615], [7.317, 14.228, 4.384], [11.432, 4.281, 0.478], [3.845, 7.639, 8.897], [2.33, 4.29, 8.028], [9.555, 12.119, 14.248], [9.323, 7.585, 8.407], [4.782, 10.459, 2.296], [13.973, 4.341, 12.575], [3.559, 7.745, 6.549], [14.454, 10.486, 14.063], [14.37, 13.206, 9.676], [11.532, 8.382, 12.664], [9.035, 1.002, 14.237], [12.669, 1.581, 10.871], [6.11, 3.237, 14.395], [11.196, 4.908, 8.73], [11.06, 6.583, 0.591], [11.283, 9.002, 8.235], [11.44, 8.974, 3.307], [5.128, 6.443, 1.692], [7.544, 8.78, 7.579], [4.483, 4.828, 4.774], [2.055, 8.105, 1.401], [0.463, 1.701, 4.877], [7.638, 4.536, 13.143], [14.427, 9.797, 10.401], [12.506, 1.528, 1.752], [0.734, 13.914, 2.051], [4.151, 2.55, 4.31], [11.639, 4.19, 4.577], [2.008, 6.164, 13.381], [6.08, 11.823, 9.74], [8.773, 10.724, 12.571], [3.101, 13.9, 11.143], [2.413, 8.958, 3.646], [13.153, 1.868, 8.575], [6.672, 11.508, 1.262], [9.768, 11.534, 5.919], [5.042, 11.03, 13.056], [7.485, 6.442, 1.333], [9.911, 6.81, 11.9], [12.659, 7.37, 2.193], [14.381, 6.36, 13.784], [2.466, 4.071, 14.405], [13.941, 11.286, 3.872], [11.199, 0.153, 4.844], [0.553, 5.377, 4.891], [14.566, 7.243, 7.912], [13.415, 4.216, 8.474], [6.696, 1.441, 10.981], [5.141, 14.279, 13.846], [0.287, 9.256, 4.532], [10.041, 14.049, 12.941], [5.947, 11.279, 6.052], [5.257, 8.699, 13.401], [10.857, 12.157, 7.93], [7.973, 9.017, 3.973], [2.292, 0.952, 1.536]]}}, "run_times": ["melt and quench on a learned NEP in LAMMPS, and an anneal on PET-MAD-S 1.6, 6 runs (100 atoms): 1,017 to 1,176 s each on 4 vCPUs (AMD EPYC).", "r²SCAN+rVV10 relaxation in VASP, 6 runs (100 atoms): 419 to 1,394 s each on 16 vCPUs (AMD EPYC, Intel Xeon).", "r²SCAN response to a field in VASP, 4 runs (100 atoms): 1,556 to 2,713 s each on 16 vCPUs (AMD EPYC, Intel Xeon).", "r²SCAN+rVV10 force constants in VASP, 4 runs (100 atoms): 527 to 713 s each on 16 vCPUs (AMD EPYC).", "r²SCAN+rVV10 elastic constants in VASP, 6 runs (100 atoms): 712 to 1,462 s each on 16 vCPUs (AMD EPYC, Intel Xeon).", "HSE06 levels in VASP, 4 runs (100 atoms): 146 to 240 s each on 16 vCPUs (AMD EPYC, Intel Xeon).", "r²SCAN optical spectrum in VASP, 4 runs (100 atoms): 519 to 1,021 s each on 16 vCPUs (AMD EPYC)."]}